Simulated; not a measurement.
{"formula": "RuPtGaAl", "space_group": "Pmmm", "property": "relaxed structure and formation energy", "method": {"name": "r²SCAN", "program": "our DFT code", "known_error": "On alloys and other crystals with few anions or none in our tests, it missed measured formation enthalpies by 0.05 eV per atom and volumes by 1.5% on average. Its competing phases and elements may have used any of our builds. Put on one zero, their energies agreed within 0.13 meV per atom in nine of ten, but about one magnetic run in fifty ended in another state."}, "notes": ["A learned potential took the relaxation's first steps, and DFT finished it. No distortion of lower symmetry was looked for, except any that an order of spins or orbitals brings, so the crystal may be unstable against one.", "The values with spin–orbit coupling rest on a further run, with no atom moved. All the others leave it out. In our tests on six compounds, our DFT code and VASP differed by 0.01 eV per atom on average in the coupling's effect on the formation energy.", "The hull is built from a list of measured and predicted phases of these elements, in the same method. Most of those were relaxed by a learned potential and then loosely by DFT, which in a few left the potential's cell as it was.", "In our tests the cohesive energies of 22 transition metals missed by 0.4 eV per atom on average, and a compound carries its elements' errors in proportion.", "The states at the Fermi level are averaged over about 0.1 eV.", "Our list of phases has no other structure of this formula, so none was compared."], "structure": {"cell": {"a": 3.15, "b": 4.16, "c": 4.207}, "sites": [["Ru", "1a", 0, 0, 0], ["Pt", "1g", 0, 0.5, 0.5], ["Ga", "1f", 0.5, 0.5, 0], ["Al", "1d", 0.5, 0, 0.5]], "relaxed_in": "r²SCAN", "before_relaxation": {"source": "a calculated one from the Alexandria database", "space_group": "Pmmm", "cell": {"a": 3.179, "b": 4.2, "c": 4.245}, "sites": [["Ru", "1a", 0, 0, 0], ["Pt", "1g", 0, 0.5, 0.5], ["Ga", "1f", 0.5, 0.5, 0], ["Al", "1d", 0.5, 0, 0.5]]}}, "values": {"formation_energy_eV_per_atom": -0.763, "energy_above_hull_meV_per_atom": 17, "cohesive_energy_eV_per_atom": 5.36, "band_gap_eV": 0.0, "states_at_fermi_level_per_eV_per_atom": 0.18, "unenhanced_sommerfeld_coefficient_mJ_per_K2_per_mol_of_atoms": 0.42, "density_g_per_cm3": 11.83, "volume_Å3_per_atom": 13.78, "magnetic_order": "none", "formation_energy_with_spin_orbit_eV_per_atom": -0.746, "band_gap_with_spin_orbit_eV": 0.0, "states_at_fermi_level_with_spin_orbit_per_eV_per_atom": 0.18, "dimensions_of_bonding": 3, "is_polar": false, "nearest_neighbours_Å": {"Pt–Al": 2.61, "Ru–Ga": 2.61}, "neighbours": {"Ru": "4 Ga at 2.61 Å, 4 Al at 2.63 Å, 4 Pt at 2.96 Å and 2 Ru at 3.15 Å", "Pt": "4 Al at 2.61 Å, 4 Ga at 2.63 Å and 4 Ru at 2.96 Å", "Ga": "4 Ru at 2.61 Å, 4 Pt at 2.63 Å and 4 Al at 2.96 Å", "Al": "4 Pt at 2.61 Å, 4 Ru at 2.63 Å and 4 Ga at 2.96 Å"}, "shortest_distances_of_other_pairs_Å": {"Pt–Pt": 3.15, "Ga–Ga": 3.15, "Al–Al": 3.15}, "lowest_mixture_of_other_formulas": [{"formula": "RuPtAl2", "space_group": "P4/mmm", "share_of_atoms": 0.5, "formation_energy_eV_per_atom": -1.01, "structure_is_from": "OQMD"}, {"formula": "Ru2PtGa3", "space_group": "Cmmm", "share_of_atoms": 0.375, "formation_energy_eV_per_atom": -0.498, "structure_is_by_analogy": true}, {"formula": "PtGa", "space_group": "P6_3/mmc", "share_of_atoms": 0.125, "formation_energy_eV_per_atom": -0.708, "structure_is_from": "Alexandria"}], "energy_above_that_mixture_meV_per_atom": 17}, "notes_on_the_results": {"notes": ["The formation energy is relative to hcp Ru, fcc Pt, α-Ga and fcc Al.", "No lower state came from starting with parallel spins."]}, "run_times": {"relaxation_and_ground_state": ["The learned potential PET-MAD, first guess at the structure, which DFT may not use (4 atoms): 8 s on 4 vCPUs (AMD EPYC).", "Our DFT code, r²SCAN single point, 4 runs (4 atoms): from 5 s (588 k-points, light settings) to 9 s (588 k-points, spin-polarised, light settings) on 4 vCPUs (AMD EPYC), summing to 29 s.", "Our DFT code, r²SCAN relaxation (4 atoms, 686 k-points, 6 steps): 14 s on 4 vCPUs (AMD EPYC).", "Our DFT code, r²SCAN relaxation (4 atoms, 3,630 k-points, 4 steps): 11 s on 16 vCPUs (Intel Xeon).", "Our DFT code, r²SCAN single point with band energies (4 atoms, 784 k-points, bands at 606 k-points): 11 s on 4 vCPUs (AMD EPYC).", "Our DFT code, r²SCAN single point with density of states (4 atoms, 2,662 k-points): 19 s on 4 vCPUs (AMD EPYC).", "Our DFT code, r²SCAN+SOC single point with density of states (4 atoms, 2,662 k-points): 22 s on 16 vCPUs (AMD EPYC).", "Together these used 14 vCPU-minutes."]}}